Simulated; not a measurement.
{"formula": "LaAu8Ga4", "space_group": "I4/mmm", "property": "optical response and colour of a metal", "method": {"name": "r²SCAN", "program": "dft", "known_error": "In our tests on 21 metals, its reflectance near 633 nm missed the measured one by 4 percentage points in the median, but by 19 to 28 in copper, TiN and AuAl₂, and in an earlier test by 38 in VN."}, "notes": ["The spectrum is that of independent particles, without local fields or spin–orbit coupling. The free electrons' damping isn't calculated, but taken as 0.1 eV. The transitions between bands are smeared by 0.1 eV, and their lifetimes, which would smooth peaks and dips, are left out.", "A reflectance is a flat surface's at normal incidence, and the colour is that of its mirror reflection in daylight. They and ε are means over polarisations. The film is free-standing and has that mean ε, and the sunlight is AM1.5G. The sphere is far smaller than the wavelength, and a value for a range is a mean over photon energy.", "r²SCAN puts the filled d bands of Au too high, so any transitions from them begin too low, in a true metal by some tenths of an eV. r²SCAN misplaces the f levels of La, so the transitions from or to them are unreliable.", "The lowest plasmon is taken as the first energy at which ε₁ rises through zero with an ε₂ under 2, or under 5 if that zero is sharp. The strongest peak of energy loss can lie far higher. Over 8 eV ε₁ often grazes zero, so the plasmon can be many eV wide, and another zero could have counted. Its energy hasn't been tested against measurement."], "structure": {"cell": {"a": 9.346, "c": 5.419}, "sites": [["La", "2a", 0, 0, 0], ["Au", "8i", 0.3389, 0, 0], ["Au", "8j", 0.2831, 0.5, 0], ["Ga", "8f", 0.25, 0.25, 0.25]], "relaxed_in": "r²SCAN", "starting_structure": "a calculated one from the Alexandria database"}, "values": {"unscreened_plasma_energy_of_free_electrons_eV": 5.41, "least_unscreened_plasma_energy_over_polarisations_eV": 4.94, "polarisation_of_plasmon_and_onset": "along c", "lowest_plasmon_eV": 11.42, "interband_onset_eV": null, "reflectance_percent": {"450 nm": 61, "550 nm": 70, "633 nm": 75, "650 nm": 76}, "permittivity_at_633_nm": {"ε1": -18, "ε2": 18}, "interband_ε2": {"0.5 eV": 91, "0.75 eV": 73, "1 eV": 57, "1.25 eV": 38, "1.5 eV": 30, "2 eV": 17, "3 eV": 8.2, "5 eV": 6.2}, "plasmonic_quality_−ε1/ε2_at_633_nm": 1.0, "colour_CIELAB": {"L*": 87, "a*": 1, "b*": 8, "C*": 8}, "sunlight_absorbed_by_an_opaque_piece_percent": 27, "daylight_through_a_10_nm_film_percent": 27, "width_of_hyperbolic_range_eV": 0.0, "absorption_of_a_small_sphere_in_water_um2_per_um3": {"400 to 700 nm": 19, "700 to 1350 nm": 2.9}, "mean_interband_ε2_from_800_to_2500_nm": 55}, "ground_state": {"method": "r²SCAN", "program": "dft", "energy_above_hull_meV_per_atom": 60, "magnetic_order": "none"}, "notes_on_the_results": {"notes": ["The free electrons' plasma energy is 5.41 eV (4.9 across c and 6.3 along c). The plasmon is given for light polarised along c, where the crystal conducts best. With the transitions between bands, the lowest plasmon lies at 11.42 eV, where that polarisation's ε₁ rises through zero and ε₂, with the free electrons' part, is 1.9.", "For light polarised along c, the ε₂ of the transitions between bands is already over 1 at 0.3 eV, the lowest energy that is looked at, so no onset is given. A clear window, in which it stays under 1 just above the plasmon, is looked for only where the plasmon lies under 5 eV.", "At 633 nm, depending on the polarisation, it reflects 73% across c and 79% along c, a contrast of 6 points.", "The absorption of a small sphere of it in water has no strong, clear peak between 0.5 and 5 eV, but rises to 80 μm² per μm³ by 5 eV. The sphere's plasmon needs ε₁ near −3.5 and a small ε₂."]}, "run_times": {"this_property": ["r²SCAN single point with independent-particle optics (13 atoms, 256 k-points, 128-point k-mesh for the optics, 192 bands, k·p interpolation between the k-points): 2.3 min on 4 vCPUs (Intel Xeon)."]}}